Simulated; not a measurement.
{"series": "Ions by the loss of H from TiH₃₋ₙFₙ, in the gas", "what_changes": "the number of H ligands that F replaces, n", "about": "These values are gathered from the members' own records, and the series may have further members that aren't given here. A pair of members is compared in the methods that have both. The methods disagree on it if two put it in opposite orders, each by more than any stated margin, and it's otherwise too close to tell if one is within that margin. Signs are counted likewise. A percentage is null where the mean size is within the margin. Agreement between methods doesn't show that they're right.", "quantities": [{"quantity": "the threshold at 0 K of dissociative attachment, with the electron on what is lost, in eV", "methods_and_checks": ["A threshold is the least energy that an electron has to bring for the parts at rest, with no barrier or resonance calculated, and a negative one means that the step gives out energy. Single points in PySCF, in a triple-zeta basis with diffuse functions (quadruple zeta for CCSD(T)), on ωB97X-D3(BJ) structures, with a shared spin–orbit shift and, unless the value is vertical, zero-point energy. A member may never have been made. Each ion has the lowest form that any start reached. Other isomers weren't searched for, and may lie lower. Thresholds of attachment aren't checked against measurements."], "members": [{"member": "e⁻ + TiH3 → TiH2 + H⁻", "ωB97M-V": 1.76, "PBE0-D3(BJ)": 1.83, "r²SCAN-D4": 1.85, "B2GP-PLYP-D3(BJ)": 1.95, "CCSD(T)": 1.93}, {"member": "e⁻ + TiH2F → TiHF + H⁻", "note": "In ωB97M-V, TiH2F slid away from the electronic state that it started in.", "ωB97M-V": 1.91, "PBE0-D3(BJ)": 1.96, "r²SCAN-D4": 1.97, "B2GP-PLYP-D3(BJ)": 2.1, "CCSD(T)": 2.07}, {"member": "e⁻ + TiHF2 → TiF2 + H⁻", "ωB97M-V": 2.03, "PBE0-D3(BJ)": 2.07, "r²SCAN-D4": 2.08, "B2GP-PLYP-D3(BJ)": 2.17, "CCSD(T)": 2.14}], "agreement": {"margin": 0.05, "all methods": {"on_each_member's_sign": {"agree": 3, "disagree": 0}, "on_each_pair's_order": {"agree": 3, "disagree": 0}}, "PBE0-D3(BJ) against ωB97M-V": {"on_each_member's_sign": {"agree": 3, "disagree": 0}, "on_each_pair's_order": {"agree": 3, "disagree": 0}, "mean_difference": 0.0533, "mean_absolute_difference_as_percent_of_the_mean_size": 2.8, "mean_absolute_difference_in_changes_between_members_as_percent_of_their_mean_size": 11.1}, "r²SCAN-D4 against ωB97M-V": {"on_each_member's_sign": {"agree": 3, "disagree": 0}, "on_each_pair's_order": {"agree": 3, "disagree": 0}, "mean_difference": 0.0667, "mean_absolute_difference_as_percent_of_the_mean_size": 3.5, "mean_absolute_difference_in_changes_between_members_as_percent_of_their_mean_size": 14.8}, "B2GP-PLYP-D3(BJ) against ωB97M-V": {"on_each_member's_sign": {"agree": 3, "disagree": 0}, "on_each_pair's_order": {"agree": 3, "disagree": 0}, "mean_difference": 0.173, "mean_absolute_difference_as_percent_of_the_mean_size": 9.1, "mean_absolute_difference_in_changes_between_members_as_percent_of_their_mean_size": 18.5}, "CCSD(T) against ωB97M-V": {"on_each_member's_sign": {"agree": 3, "disagree": 0}, "on_each_pair's_order": {"agree": 3, "disagree": 0}, "mean_difference": 0.147, "mean_absolute_difference_as_percent_of_the_mean_size": 7.7, "mean_absolute_difference_in_changes_between_members_as_percent_of_their_mean_size": 22.2}}}, {"quantity": "the threshold at 0 K of dissociative ionisation, in eV", "methods_and_checks": ["A threshold is the least energy that an electron has to bring for the parts at rest, with no barrier or resonance calculated, and a negative one means that the step gives out energy. Single points in PySCF, in a triple-zeta basis with diffuse functions (quadruple zeta for CCSD(T)), on ωB97X-D3(BJ) structures, with a shared spin–orbit shift and, unless the value is vertical, zero-point energy. A member may never have been made. Each ion has the lowest form that any start reached. Other isomers weren't searched for, and may lie lower. The check that follows covers only the members that are marked as within it. On 16 measured thresholds of dissociative ionisation (of halomethanes, three hydrides and three carbonyls), ωB97M-V is off by a mean of 0.25 eV (2.1%), which passes the limit of 3% that was set beforehand, as do its trends."], "members": [{"member": "e⁻ + TiH3 → TiH2⁺ (rearranged) + H + 2 e⁻", "note": "TiH2⁺ has 1 new H–H contact at a bonding distance (0.77 Å). So this value isn't comparable with an intact ion's.", "ωB97M-V": 9.43, "PBE0-D3(BJ)": 9.26, "r²SCAN-D4": 9.43, "B2GP-PLYP-D3(BJ)": 9.28, "CCSD(T)": 9.76}, {"member": "e⁻ + TiH2F → TiHF⁺ + H + 2 e⁻", "note": "In ωB97M-V, TiH2F slid away from the electronic state that it started in.", "ωB97M-V": 10.28, "PBE0-D3(BJ)": 10.2, "r²SCAN-D4": 10.29, "B2GP-PLYP-D3(BJ)": 10.26, "CCSD(T)": 10.41}, {"member": "e⁻ + TiHF2 → TiF2⁺ + H + 2 e⁻", "ωB97M-V": 10.64, "PBE0-D3(BJ)": 10.55, "r²SCAN-D4": 10.63, "B2GP-PLYP-D3(BJ)": 10.57, "CCSD(T)": 10.74}], "agreement": {"margin": 0.05, "all methods": {"on_each_member's_sign": {"agree": 3, "disagree": 0}, "on_each_pair's_order": {"agree": 3, "disagree": 0}}, "PBE0-D3(BJ) against ωB97M-V": {"on_each_member's_sign": {"agree": 3, "disagree": 0}, "on_each_pair's_order": {"agree": 3, "disagree": 0}, "mean_difference": -0.113, "mean_absolute_difference_as_percent_of_the_mean_size": 1.1, "mean_absolute_difference_in_changes_between_members_as_percent_of_their_mean_size": 7.4}, "r²SCAN-D4 against ωB97M-V": {"on_each_member's_sign": {"agree": 3, "disagree": 0}, "on_each_pair's_order": {"agree": 3, "disagree": 0}, "mean_difference": 0.0, "mean_absolute_difference_as_percent_of_the_mean_size": 0.1, "mean_absolute_difference_in_changes_between_members_as_percent_of_their_mean_size": 1.7}, "B2GP-PLYP-D3(BJ) against ωB97M-V": {"on_each_member's_sign": {"agree": 3, "disagree": 0}, "on_each_pair's_order": {"agree": 3, "disagree": 0}, "mean_difference": -0.08, "mean_absolute_difference_as_percent_of_the_mean_size": 0.8, "mean_absolute_difference_in_changes_between_members_as_percent_of_their_mean_size": 10.7}, "CCSD(T) against ωB97M-V": {"on_each_member's_sign": {"agree": 3, "disagree": 0}, "on_each_pair's_order": {"agree": 3, "disagree": 0}, "mean_difference": 0.187, "mean_absolute_difference_as_percent_of_the_mean_size": 1.8, "mean_absolute_difference_in_changes_between_members_as_percent_of_their_mean_size": 19.0}}}, {"quantity": "the threshold at 0 K of dissociative attachment, with the electron on what remains, in eV", "methods_and_checks": ["A threshold is the least energy that an electron has to bring for the parts at rest, with no barrier or resonance calculated, and a negative one means that the step gives out energy. Single points in PySCF, in a triple-zeta basis with diffuse functions (quadruple zeta for CCSD(T)), on ωB97X-D3(BJ) structures, with a shared spin–orbit shift and, unless the value is vertical, zero-point energy. A member may never have been made. Each ion has the lowest form that any start reached. Other isomers weren't searched for, and may lie lower. Thresholds of attachment aren't checked against measurements."], "members": [{"member": "e⁻ + TiH3 → TiH2⁻ + H", "note": "The doublet of TiH2⁻ lies too close to its quartet to be sure of its spin.", "ωB97M-V": 1.98, "PBE0-D3(BJ)": 1.75, "r²SCAN-D4": 1.85, "B2GP-PLYP-D3(BJ)": 1.96, "CCSD(T)": 2.05}, {"member": "e⁻ + TiH2F → TiHF⁻ + H", "note": "In ωB97M-V, TiH2F slid away from the electronic state that it started in. The quartet of TiHF⁻ lies too close to its doublet to be sure of its spin. Its own record has more doubts.", "ωB97M-V": 2.0, "PBE0-D3(BJ)": 1.89, "r²SCAN-D4": 1.99, "B2GP-PLYP-D3(BJ)": 2.05, "CCSD(T)": 2.04}, {"member": "e⁻ + TiHF2 → TiF2⁻ + H", "ωB97M-V": 1.72, "PBE0-D3(BJ)": 1.81, "r²SCAN-D4": 1.93, "B2GP-PLYP-D3(BJ)": 1.69, "CCSD(T)": 1.76}], "agreement": {"margin": 0.05, "all methods": {"on_each_member's_sign": {"agree": 3, "disagree": 0}, "on_each_pair's_order": {"agree": 1, "disagree": 1, "too_close_to_tell": 1}}, "PBE0-D3(BJ) against ωB97M-V": {"on_each_member's_sign": {"agree": 3, "disagree": 0}, "on_each_pair's_order": {"agree": 1, "disagree": 1, "too_close_to_tell": 1}, "mean_difference": -0.0833, "mean_absolute_difference_as_percent_of_the_mean_size": 7.5, "mean_absolute_difference_in_changes_between_members_as_percent_of_their_mean_size": 114.3}, "r²SCAN-D4 against ωB97M-V": {"on_each_member's_sign": {"agree": 3, "disagree": 0}, "on_each_pair's_order": {"agree": 1, "disagree": 1, "too_close_to_tell": 1}, "mean_difference": 0.0233, "mean_absolute_difference_as_percent_of_the_mean_size": 6.1, "mean_absolute_difference_in_changes_between_members_as_percent_of_their_mean_size": 121.4}, "B2GP-PLYP-D3(BJ) against ωB97M-V": {"on_each_member's_sign": {"agree": 3, "disagree": 0}, "on_each_pair's_order": {"agree": 2, "disagree": 0, "too_close_to_tell": 1}, "mean_difference": 0.0, "mean_absolute_difference_as_percent_of_the_mean_size": 1.8, "mean_absolute_difference_in_changes_between_members_as_percent_of_their_mean_size": 28.6}, "CCSD(T) against ωB97M-V": {"on_each_member's_sign": {"agree": 3, "disagree": 0}, "on_each_pair's_order": {"agree": 2, "disagree": 0, "too_close_to_tell": 1}, "mean_difference": 0.05, "mean_absolute_difference_as_percent_of_the_mean_size": 2.6, "mean_absolute_difference_in_changes_between_members_as_percent_of_their_mean_size": 10.7}}}]}